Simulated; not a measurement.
{"formula": "NbAl3", "space_group": "I4/mmm", "property": "relaxed structure and ground state", "method": {"name": "LAK", "program": "VASP 6.6.1", "in_general": "The crystal is relaxed with density functional theory in VASP, a plane-wave PAW code, using LAK, a meta-GGA functional, with spin. DFT starts from a learned potential's guess (PET-MAD or PET-OMat) where that lies near the starting structure, and from the starting structure too where the guess goes far. A few collinear magnetic orders are tried wherever a moment survives, and the relaxation keeps the starting symmetry unless such an order lowers it. All this is at 0 K, for perfectly ordered crystals, without zero-point energy, spin–orbit coupling, a Hubbard U or long-range dispersion forces. VASP gives the energies, forces and stresses, and our own optimiser moves the atoms and the cell, with the stress corrected for the finite cutoff."}, "structure": {"cell": {"a": 3.852, "c": 8.627}, "sites": [["Nb", "2a", 0, 0, 0], ["Al", "2b", 0, 0, 0.5], ["Al", "4d", 0, 0.5, 0.25]], "relaxed_in": "LAK", "starting_structure": "a calculated one from the Materials Project", "before_relaxation": {"space_group": "I4/mmm", "cell": {"a": 3.834, "c": 8.585}, "sites": [["Nb", "2a", 0, 0, 0], ["Al", "2b", 0, 0, 0.5], ["Al", "4d", 0, 0.5, 0.25]]}}, "values": {"volume_Å3_per_atom": 16.0, "density_g_per_cm3": 4.51, "formation_energy_eV_per_atom": -0.507, "band_gap_eV": 0.0, "magnetic_order": "none"}, "notes_on_the_results": {"notes": ["Relaxed NbAl₃: space group I4/mmm, 4 atoms in the primitive cell, 16.00 Å³ per atom, 4.51 g/cm³", "Neighbours: Nb has 12 Al (4 at 2.72 and 8 at 2.89 Å) [cuboctahedron]. Al1 has 4 Nb at 2.72 Å and 8 Al at 2.89 Å [cuboctahedron]. Al2 has 8 Al (4 at 2.72 and 4 at 2.89 Å) and 4 Nb at 2.89 Å [cuboctahedron]. The shortest Nb–Nb distance is 3.85 Å.", "Formation energy: −0.507 eV per atom, from bcc Nb (space group Im-3m) and fcc Al (space group Fm-3m).", "Magnetism: no moments survive from a start with parallel spins.", "Band gap (LAK): none, as the valence and conduction bands overlap, by at least 0.27 eV. The density of states at the Fermi level, averaged over about 0.1 eV, is 0.13 per eV per atom."]}, "run_times": {"this_calculation": ["VASP, LAK single point (4 atoms, 75 k-points, spin-polarised, light settings): 31 s on 4 vCPUs (AMD EPYC).", "The learned potential PET-OMat, finite-difference Hessian to precondition DFT's relaxation, 3 runs (4 atoms): 9 to 10 s each on 4 vCPUs (AMD EPYC), summing to 29 s.", "VASP, LAK relaxation, 2 runs (4 atoms, 3 steps): 70 s (147 k-points) and 91 s (288 k-points) on 4 vCPUs (AMD EPYC).", "VASP, LAK relaxation (4 atoms, 2,025 k-points, 3 steps): 2.0 min on 16 vCPUs (AMD EPYC).", "VASP, LAK single point with band energies (4 atoms, 800 k-points, bands at 738 k-points): 8.9 min on 4 vCPUs (AMD EPYC).", "Together these used 82 vCPU-minutes."]}}